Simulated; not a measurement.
{"property": "adsorption energy beyond DFT", "adsorbate": "SiH4", "adsorbate_name": "silane", "adsorbate_formula": "H4Si", "surface": "bare θ-TaN(0001), ending in Ta", "series": ["Adsorption of the hydrides of Si, P, S and Cl on bare θ-TaN(0001), ending in Ta, changing the element", "Adsorption of the chlorosilanes on bare θ-TaN(0001), ending in Ta, changing the number of Cl", "Adsorption of the dimethylaminosilanes on bare θ-TaN(0001), ending in Ta, changing the number of amino groups", "Adsorption of the compounds SiX4 on bare θ-TaN(0001), ending in Ta, changing the ligands", "Adsorption of SiH4 on the bare close-packed faces of TiN, TaN and WC, changing the compound"], "definition": "The energy of the slab with one adsorbate, less those of the relaxed clean slab and the free adsorbate, so that a negative one means binding. It has no zero-point, thermal or spin–orbit term.", "slab": "The slab was cut from the bulk crystal, with 7 atomic layers, and Ta outermost on both sides. The lowest 3 are held at the bulk's places. Its cell has 48 Ta and 36 N, and one adsorbate on one side, which is 1.12 per nm².", "structures": "A value beyond DFT is from single points on r²SCAN+rVV10's lattice and structures, and not at its own minimum. The structure with the adsorbate is the lowest found in which it stays whole, from poses that learned potentials proposed. Its Si is bonded to 3 Ta of the surface; 3 of its H are each bonded to 1 Ta of the surface.", "methods": {"RPA": "Exact exchange and the RPA's correlation on PBEsol's orbitals, with PAW, cutoffs of 570 eV for the orbitals and 200 eV for the response, and the DFT code's own corrections for that cutoff and for the mesh. It takes the whole slab, without spin, in a cell 26 Å high, with a shifted 2×2 mesh, and the free adsorbate in a box. The slab has Fermi–Dirac smearing of 0.1 eV.", "the functionals": "Plane-wave PAW DFT, with a dipole correction and Gaussian smearing of 0.2 eV, extrapolated to none. r²SCAN+rVV10 relaxed the slabs at a cutoff of 570 eV with a shifted 2×2 mesh, and their energies are single points with a shifted 3×3 mesh. rev-vdW-DF2, vdW-DF2 and RPBE each relaxed the lowest structure and its references again, with no search of its own (so a looser form may be lower in it) and with the slab scaled to its own lattice, at 510 eV (570 for vdW-DF2). The free adsorbate is in a box, at Γ with 0.01 eV of smearing. The DFT code's cutoffs are the middle of a smooth edge, and its single points have its search for lower electronic states. The slab's runs have no spin."}, "known_errors": {"beyond DFT": "This sort of face and adsorbate is unchecked against measurements. In tests of convergence alone, a finer mesh or a higher response cutoff moved the RPA by 0.01 eV (1%) on average.", "the functionals": "Against 5 measured energies of small molecules on RuO₂, IrO₂ and TiN, r²SCAN+rVV10 failed our check. It missed them by 0.47 eV on average (41% of their mean), mostly binding too strongly. The other methods' errors in the energies were 31% in rev-vdW-DF2, 17% in vdW-DF2 and 36% in RPBE. None of those adsorbates had Si. Against the RPA on its own structures, on Cu, Ru, Mo and TiN, r²SCAN+rVV10 bound molecules more strongly by 0.42 eV on average (44%, in 38 cases), and atoms and radicals by 0.45 eV (12%, in 17). rev-vdW-DF2 did so by 21% and 13%. In 70 random cases, two searches that were at least as thorough as this one differed by over 0.05 eV in five (by up to 1.2 eV, or about 50%), and in a sixth only one of them found a minimum with the molecule whole. So a lower structure is missed in a few per cent or more. In 25 cases, 1.3 to 2 times the area moved the energy by 0.02 eV on average (1%), and 0.19 at most. On ten metallic faces two more held layers moved CO's and O's energies by 0.06 eV on average (2%), and by 0.13 at most."}, "notes": ["θ-TaN has the structure of WC, and isn't the usual hexagonal phase, ε. Barrier films are mostly cubic or amorphous.", "The energies here count from a higher, metastable form.", "In r²SCAN+rVV10 the search also met a lower product of a reaction, so the whole adsorbate is at best metastable."], "adsorption_energy_eV": {"RPA": -2.79, "r²SCAN+rVV10": -3.3, "rev-vdW-DF2": -2.88, "vdW-DF2": -1.86, "RPBE": -2.35}, "agreement": "All the methods agree on the sign.", "structure": {"about": "In Å, from the slab's nearest atom, with z along the outward normal.", "cell_ang": [[10.15, 0.0, 0.0], [-5.075, 8.79, 0.0], [0.0, 0.0, 26.0]], "adsorbate": ["Si -0.84 -1.46 1.92", "H -2.52 -1.71 1.87", "H -0.83 -1.44 3.40", "H 0.03 0.03 1.87", "H -0.21 -3.04 1.87"], "nearest_atoms_of_the_slab": ["Ta 0.00 0.00 0.00", "Ta -2.59 -1.48 0.00", "Ta 0.02 -2.99 0.00", "Ta -2.57 -4.45 0.00", "Ta -5.09 -2.95 -0.01", "Ta -0.01 -5.89 -0.01", "Ta 2.53 1.45 -0.02", "Ta -0.01 2.92 -0.02", "Ta 2.57 -1.49 -0.01", "Ta -2.58 1.48 -0.01", "Ta 2.53 -4.42 -0.02", "Ta -5.10 -0.02 -0.02", "N -1.70 -2.95 -1.47", "N 0.84 1.45 -1.49", "N 0.83 -1.49 -1.47", "N -1.70 -0.02 -1.47", "N -4.26 -1.49 -1.49", "N 0.84 -4.43 -1.49"]}, "run_times": ["the RPA on PBEsol's orbitals, in the DFT code (89 atoms): 208 s on one H100.", "the RPA on PBEsol's orbitals, in the DFT code (84 atoms): 178 s on one H200.", "the RPA on PBEsol's orbitals, for the free adsorbate, in the DFT code (5 atoms): 13 s on one H200."]}